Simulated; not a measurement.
{"formula": "NaMgRhH6", "space_group": "F-43m", "property": "band gap", "method": {"name": "HSE06, without phonons or spin–orbit coupling, but for the values that name the coupling", "program": "dft", "known_error": "In our tests on 13 compounds of Ru, Rh or Os without moments, to which it gave under 2.3 eV, HSE06's gap was always wider than the measured one, by 0.35 eV on average."}, "notes": ["If this gap lies between the filled and the empty d levels of Rh, excitations within that shell can absorb light far below it.", "HSE06's band edges were sought on its k-mesh, at points where the ground state's bands lie at or near their edges, and where its own levels pointed to a narrower gap. So a place that symmetry doesn't fix is usually taken from those bands, and is only rough.", "Coordinates of k are in the reciprocal axes of the conventional cell."], "values": {"band_gap_eV": 3.99, "gap_type": "indirect", "valence_top_at": "near k = (0.41, 0.41, 0)", "conduction_bottom_at": "X", "least_direct_gap_eV": 5.02, "least_direct_gap_at": "X", "band_gap_with_spin_orbit_eV": 3.99}, "structure": {"cell": {"a": 6.796}, "sites": [["Na", "4a", 0, 0, 0], ["Mg", "4b", 0.5, 0.5, 0.5], ["Rh", "4c", 0.25, 0.25, 0.25], ["H", "24g", 0.0086, 0.25, 0.25]], "relaxed_in": "r²SCAN", "starting_structure": "a calculated one, made by putting other elements into a structure from the Materials Project or the Crystallography Open Database and relaxing it with the learned potential PET-OMat"}, "ground_state": {"method": "r²SCAN", "program": "dft", "energy_above_hull_meV_per_atom": 0, "band_gap_eV": 3.33, "magnetic_order": "none"}, "notes_on_the_results": {"notes": ["Spin–orbit coupling doesn't change the gap in r²SCAN on this structure, and so is taken not to change HSE06's."]}, "run_times": {"this_property": ["HSE06 single point with band energies (9 atoms, 4×4×4 k-mesh, bands at 1 k-point): 7 s on 16 vCPUs (Intel Xeon 6975P-C).", "r²SCAN+SOC single point with band energies (9 atoms, 5×5×5 k-mesh, with a search for the band edges over many further k-points): 5 s on 16 vCPUs (Intel Xeon).", "Together these used 3.2 vCPU-minutes.", "Of these, the runs added for a study of the band edges with spin–orbit coupling (methods run: r²SCAN+SOC) used 80 vCPU-seconds.", "A calculation may also rest on runs that weren't added for it."]}}